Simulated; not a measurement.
{"formula": "Li3CuTe2", "space_group": "Ibam", "property": "electric field gradients and quadrupole couplings", "method": {"name": "r²SCAN", "program": "dft", "known_error": "In our tests on 74 crystals, 83 quadrupole couplings of various elements lay typically 10% from the measured ones, and within 25% four times in five, though small ones can be far off."}, "notes": ["The gradients are for atoms at rest. Vzz is the tensor's principal value of largest size. A coupling is the size of eQVzz/h, for the isotope's tabulated quadrupole moment Q (Stone, IAEA, INDC(NDS)-0833, 2021). A site's number counts its element's sites in the structure's order.", "Spin–orbit coupling is left out, which can move the gradients at and beside Te. In our tests it moved some heavy elements' by next to nothing, and Bi's in Bi₂Se₃ by over half.", "The remaining notes are on the crystal's structure and ground state.", "r²SCAN puts Cu's and Ag's filled d levels too high, so such a compound's gap is typically 0.6 to 1.1 eV too narrow, and can close.", "With spin–orbit coupling a gap in r²SCAN is usually too narrow, so it needn't be nearer the real one than the gap without."], "values": {"sites": {"Li1": {"Vzz_1e21_V_per_m2": 0.052, "asymmetry": 0.35, "isotope": "7Li", "quadrupole_coupling_size_MHz": 0.05, "highest_NQR_line_MHz": 0.026}, "Li2": {"Vzz_1e21_V_per_m2": 0.091, "asymmetry": 0.0, "isotope": "7Li", "quadrupole_coupling_size_MHz": 0.088, "highest_NQR_line_MHz": 0.044}, "Cu": {"Vzz_1e21_V_per_m2": -0.25, "asymmetry": 0.49, "Vzz_axis": "along b", "isotope": "63Cu", "quadrupole_coupling_size_MHz": 1.32, "highest_NQR_line_MHz": 0.685}, "Te": {"Vzz_1e21_V_per_m2": 15.0, "asymmetry": 0.49}}}, "structure": {"cell": {"a": 6.605, "b": 13.517, "c": 5.588}, "sites": [["Li", "4a", 0, 0, 0.25], ["Li", "8j", 0.175, 0.3287, 0], ["Cu", "4b", 0.5, 0, 0.25], ["Te", "8j", 0.2453, 0.6217, 0]], "relaxed_in": "r²SCAN", "starting_structure": "a calculated one from the Alexandria database"}, "ground_state": {"method": "r²SCAN", "program": "dft", "energy_above_hull_meV_per_atom": 51, "magnetic_order": "none"}, "notes_on_the_results": {"notes": ["By Löwdin's projections, Cu's d orbitals hold 9.88 electrons, and dxy + dx²−y² − (dxz + dyz)/2 − dz² is 0.00, with z along the axis of Vzz. These counts move charge from anions to cations, so they compare only between sites with like neighbours, and to about 0.03 electron. A positive imbalance makes Vzz more positive, but uneven p orbitals, which aren't counted, often outweigh it."]}, "run_times": {"this_property": ["r²SCAN single point with electric field gradients (12 atoms, 147 k-points): 7 s on 4 vCPUs (AMD EPYC).", "r²SCAN single point (12 atoms, 147 k-points): 10 s on 4 vCPUs (AMD EPYC).", "Together these used 68 vCPU-seconds."]}}